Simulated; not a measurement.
{"property": "core-level binding energies and their shifts (XPS)", "surface": "α-cristobalite SiO₂(101) with 4.9 single silanols per nm²", "species": "What this step leaves on the surface.", "step": "First ligand exchange, on α-cristobalite SiO₂(101) with 4.9 single silanols per nm²: Mo(NMe₂)₄ binds at O–H and loses NMe₂ as HNMe₂", "equation": "O–H* + Mo(NMe₂)₄ → O–Mo(NMe₂)₃* + HNMe₂", "notation": "A star marks what is bound to the surface. NMe₂ is dimethylamido.", "molecules": ["Mo(NMe₂)₄, tetrakis(dimethylamido)molybdenum", "HNMe₂, dimethylamine"], "structure_from": "r²SCAN+rVV10 in our DFT code relaxed it, after a search with a learned potential. In that functional the step's energy is -1.06 eV, where a negative one is downhill. That doesn't show that the step occurs, and the product may have lower forms.", "series": ["Core levels after a step on α-cristobalite SiO₂(101) with 4.9 single silanols per nm²: M(NMe₂)₄ binds at O–H and loses NMe₂ as HNMe₂, changing the central atom M", "Core levels after a step on α-cristobalite SiO₂(101) with 4.9 single silanols per nm²: a precursor of Mo binds at O–H and loses NMe₂ as HNMe₂, changing the rest of the precursor"], "slab": "The slab was cut from the bulk crystal, with two sheets of tetrahedra. Its lowest layers are held at the bulk's places, and their cut bonds are capped with H. Its top was annealed with the learned potential PET-MAD-S 1.6, and r²SCAN+rVV10 then chose among several forms. Here its cell has 64 O, 32 Si, 33 H, Mo, 6 C and 3 N in all, on 1.63 nm², which makes 0.61 of the added species per nm².", "definition": "A binding energy is the energy that takes one electron out of that atom's core shell, with the other electrons relaxed and the nuclei held, as in the main line of an X-ray photoelectron spectrum (XPS). It counts from the clean face's vacuum level, with the substrate's own lines held where they are on the clean face, as spectra are aligned in practice. A measured spectrum counts from the sample's Fermi level, and so lies several eV lower, so it's the distances between the lines here, the substrate's included, that compare with one. A shift is this line less the other, so that a positive one is a higher binding energy. Its initial-state part is the change in the depth of the shell's Kohn–Sham level without a hole, and its final-state part is the rest, which is negative where the hole is better screened. Satellites, multiplets and vibrations are left out.", "method": "Plane-wave PAW DFT in VASP 6.6.1, in r²SCAN, HSE06 and PBEsol, all on that one structure, with a cutoff of 450 eV, real-space projectors, Gaussian smearing of 0.05 eV, the Γ point, and the Coulomb kernel cut off across the vacuum. The PAW files are O, Si_GW, H, Mo_sv, C and N_GW. Each energy is the difference of two self-consistent total energies, with and without the hole (ΔSCF). The hole is spherical and has no spin, and the rest of the core is frozen. The runs have no spin. The electron leaves the slab. Our own classical correction turns the thin slab, with a hole in every cell, into a thick solid with one hole. It treats the hole as a charge in a layered dielectric (after Komsa and Pasquarello, Phys. Rev. Lett. 110, 095505, 2013), whose permittivity is the slab's own answer to a field in r²SCAN. With a hole the bands' fillings are held, with few or no empty bands, so VASP's warnings of too few bands and of their order are expected. The energy is minimised until a step gains under 3 meV, or for at most 16 steps (twice, if those still gain over 30), in PBEsol from the ground state's orbitals, and then in each other functional from the last one's. That aims at the state which grows out of the ground state, though where the hole pulls an empty level down, electrons can drift into it. Charges are Bader's, from critic2, and count the hole's own. They're only a rough guide to a shift, since a hole makes its atom's basin swell, and the border between two atoms of one element moves easily. So a species' gain of Bader electrons overstates what the hole draws from the slab, most of all where its atom is bonded to the surface. A bond here is a distance within about 0.4 Å of the sum of two covalent radii.", "scale": "", "known_errors": "Our lab check was on OH, water and small molecules on oxides, half of them on TiO₂. r²SCAN missed 14 measured shifts between two lines of one element in one sample by 0.30 eV on average, or 11% of their mean size (HSE06 by 0.31 eV and PBEsol by 0.29 eV), and by 1.1 at most, and had the right sign in 14 of the 14 of 0.2 eV or more. It missed 4 distances between lines of unlike elements by 0.34 eV on average, or 0.16% (HSE06 by 0.26 eV and PBEsol by 0.53 eV), and by 0.5 at most. That met our own marks. It had no case like this one, with such a species on this sort of substrate, so these values' errors may be larger. A transition metal's own line in a compound is less sure: r²SCAN missed 6 measured shifts of Ti, Cr, Fe and Co between gases by 0.45 eV on average, or 18% (HSE06 by 0.30 eV). The scale of Mo is set in a metallic crystal, and carries over to other materials less well. On such scales r²SCAN's binding energies of gases were off from measurements by -0.1 to +0.1 eV for Sn, -1.2 to -0.3 eV for Ti, -1.1 to -0.3 eV for Cr, +0.3 to +0.4 eV for Fe and +0.2 to +0.9 eV for Co (at most 0.3%), and no other element was tested. A distance between such a line and another element's has that error too, and shifts between like compounds should be surer. On the molecules by which we chose the PAW files, r²SCAN's shifts differed on average from those of all-electron PySCF, whose whole core relaxes, by 0.17 eV for Mo (3%; 4 molecules; 0.04 eV in the final-state part alone), 0.04 eV for N (1%; 8 molecules; 0.02 eV in the final-state part alone), 0.05 eV for C (1%; 10 molecules; 0.03 eV in the final-state part alone), 0.03 eV for O (2%; 8 molecules; 0.05 eV in the final-state part alone) and 0.18 eV for Si (7%; 6 molecules; 0.11 eV in the final-state part alone). In tests on a few insulators and semiconductors, a line moved by 0.03 eV on average and 0.16 at most with the holes twice as far apart, at the same coverage (21 holes, in PBEsol); by 0.03 eV on average and 0.10 at most with a thicker slab (9 holes, in PBEsol); by 0.01 eV on average and 0.08 at most with a finer k-mesh (15 holes, in PBEsol); by 0.03 eV on average and 0.13 at most with a cutoff of 600 eV and exact projectors (9 holes, in r²SCAN). Between our thin slabs of one compound, the distance of the substrate's own lines from each other varies by up to about 0.4 eV (0.7 in SrTiO₃). No shift of a surface species from a free molecule was checked against measurements, and such a one also has the error of the face's vacuum level. The lines are for this coverage, and include the field of the species in the other cells. In three PBEsol tests outside metals, a quarter of the coverage moved a line by 0.14 to 0.37 eV, or 14 to 27% of the species' change to the vacuum level. A line also depends on its structure: bonds 0.02 Å shorter moved one molecule's Hf 4f by 0.22 eV.", "substrate": {"about": "Its own lines are of a hole on one atom near the clean slab's middle, which is only 4 Å under its outermost atoms, moved by their initial-state shifts to the mean of that element's atoms there.", "binding_energy_eV": {"Si 2p3/2": {"r²SCAN": 108.64, "HSE06": 108.69, "PBEsol": 108.4}, "O 1s": {"r²SCAN": 537.97, "HSE06": 537.95, "PBEsol": 537.94}}, "electronic_permittivity_in_the_slab's_middle_in_r²SCAN": 2.2, "change_of_the_vacuum_level_from_the_clean_face's_in_r²SCAN_eV": -0.71}, "lines": [{"line": "Mo 3d5/2", "atom": "Mo1", "which_is": "Mo in C6H18MoN3, bonded to 3 N, and to O of the surface", "atoms_like_it_with_itself": 1, "bond_lengths_ang": {"N": [1.9, 1.93, 1.96], "surface O": [1.92]}, "height_over_the_clean_face's_outermost_heavy_atom_ang": 1.5, "binding_energy_eV": {"r²SCAN": 234.58, "HSE06": 235.12, "PBEsol": 234.29}, "shifts": [{"from": "free Mo(NMe2)4's Mo bonded to 4 N", "eV": {"r²SCAN": 1.09, "HSE06": 1.1, "PBEsol": 1.02}, "initial-state_part_in_r²SCAN_eV": 1.58, "final-state_part_in_r²SCAN_eV": -0.49}], "in_r²SCAN": {"bader_charge_without_and_with_the_hole_e": [1.88, 1.71], "species'_gain_of_bader_electrons_with_the_hole": 0.21, "correction_for_the_hole's_images_already_included_eV": 2.27}}, {"line": "N 1s", "atom": "N2", "which_is": "N in C6H18MoN3, bonded to 2 C and Mo", "atoms_like_it_with_itself": 3, "bond_lengths_ang": {"C": [1.46, 1.47], "Mo": [1.96]}, "hydrogen_bonds": ["accepted from O, 1.76 Å from the H"], "height_over_the_clean_face's_outermost_heavy_atom_ang": 2.1, "binding_energy_eV": {"r²SCAN": 403.81, "HSE06": 403.87, "PBEsol": 403.98}, "shifts": [{"from": "free Mo(NMe2)4's N bonded to 2 C and Mo", "eV": {"r²SCAN": 0.74, "HSE06": 0.72, "PBEsol": 0.72}, "initial-state_part_in_r²SCAN_eV": 1.23, "final-state_part_in_r²SCAN_eV": -0.49}], "in_r²SCAN": {"bader_charge_without_and_with_the_hole_e": [-1.19, -1.18], "species'_gain_of_bader_electrons_with_the_hole": 0.15, "range_of_the_like_atoms'_initial-state_shifts_from_this_one_eV": [-0.14, 0.09], "correction_for_the_hole's_images_already_included_eV": 2.27}}, {"line": "C 1s", "atom": "C3", "which_is": "C in C6H18MoN3, bonded to 3 H and N", "atoms_like_it_with_itself": 6, "bond_lengths_ang": {"H": [1.09, 1.1, 1.1], "N": [1.45]}, "height_over_the_clean_face's_outermost_heavy_atom_ang": 2.8, "binding_energy_eV": {"r²SCAN": 290.95, "HSE06": 291.01, "PBEsol": 290.9}, "shifts": [{"from": "free Mo(NMe2)4's C bonded to 3 H and N", "eV": {"r²SCAN": 0.38, "HSE06": 0.38, "PBEsol": 0.36}, "initial-state_part_in_r²SCAN_eV": 0.84, "final-state_part_in_r²SCAN_eV": -0.46}], "in_r²SCAN": {"bader_charge_without_and_with_the_hole_e": [0.39, -0.75], "species'_gain_of_bader_electrons_with_the_hole": 0.1, "range_of_the_like_atoms'_initial-state_shifts_from_this_one_eV": [-0.15, 0.09], "correction_for_the_hole's_images_already_included_eV": 2.32}}, {"line": "O 1s", "atom": "O4", "which_is": "surface O bonded to Si, and to Mo of the species", "atoms_like_it_with_itself": 1, "bond_lengths_ang": {"Si": [1.6], "species Mo": [1.92]}, "height_over_the_clean_face's_outermost_heavy_atom_ang": -0.4, "binding_energy_eV": {"r²SCAN": 536.43, "HSE06": 536.42, "PBEsol": 536.48}, "shifts": [{"from": "the substrate's own line", "eV": {"r²SCAN": -1.55, "HSE06": -1.53, "PBEsol": -1.46}, "initial-state_part_in_r²SCAN_eV": -0.6, "final-state_part_in_r²SCAN_eV": -0.95}], "in_r²SCAN": {"bader_charge_without_and_with_the_hole_e": [-1.44, -0.84], "correction_for_the_hole's_images_already_included_eV": 2.14}}], "agreement_of_the_functionals": {"shifts_whose_sign_they_agree_on": 4, "shifts_whose_sign_they_disagree_on": 0, "their_mean_span": "0.05 eV, or 5% of the shifts' mean size"}, "clean_face's_top_atoms'_binding_energies_in_r²SCAN_eV": ["O bonded to H and Si, 0.3 Å deep: 538.52", "O bonded to 2 Si, 1.3 Å deep: 538.13", "O bonded to 2 Si, 1.9 Å deep: 538.04", "O bonded to 2 Si, 2.9 Å deep: 537.98"], "structure": {"about": "In Å, with z along the outward normal. The atoms with lines are numbered, and the rest of the species and the slab's nearest atoms follow.", "cell_ang": [[12.857, 0.0, 0.0], [-2.052, 12.692, 0.0], [0.0, 0.0, 24.0]], "atoms": ["Mo1 0.00 0.00 0.00", "N2 0.44 1.83 0.55", "C3 2.16 -1.62 1.27", "O4 0.18 -0.08 -1.91", "N 0.80 -1.13 1.35", "C 0.17 -1.50 2.61", "H 2.63 -1.26 0.36", "H 2.18 -2.72 1.26", "H 2.76 -1.28 2.13", "H 0.73 -1.09 3.47", "H -0.85 -1.12 2.66", "H 0.15 -2.59 2.73", "C -2.99 0.36 0.19", "N -1.82 -0.50 0.25", "C -2.20 -1.91 0.27", "H -3.60 0.25 1.10", "H -2.69 1.40 0.10", "H -3.63 0.11 -0.66", "H -2.82 -2.13 1.14", "H -1.32 -2.54 0.30", "H -2.78 -2.16 -0.63", "C -0.22 2.67 1.54", "C 1.89 2.04 0.53", "H -1.29 2.48 1.54", "H -0.05 3.73 1.33", "H 0.17 2.46 2.55", "H 2.32 1.94 1.53", "H 2.14 3.03 0.14", "H 2.38 1.30 -0.12", "Si 0.03 -0.78 -3.34", "H 0.01 2.75 -0.90", "H 3.71 -0.90 -1.58", "O 3.79 0.06 -1.53", "H -2.39 3.18 -1.64", "O 0.61 0.25 -4.46", "O 0.87 -2.17 -3.40", "O -4.00 -1.34 -2.87", "O -1.50 -1.21 -3.68", "O -3.33 3.13 -1.89", "O -0.38 3.46 -1.48", "O -2.82 1.00 -3.42", "O -5.56 -3.08 -1.53", "O 2.58 1.66 -3.29", "H -5.31 -4.01 -1.47", "O 3.96 -3.20 -1.88", "Si 1.39 1.66 -4.40", "Si 3.92 0.82 -2.96", "Si -2.96 -0.56 -3.84", "Si -5.26 -2.35 -2.96", "H 4.86 -3.21 -1.52", "Si -3.61 2.41 -3.33"]}, "run_times": ["the ground state of a slab in VASP, in PBEsol and then r²SCAN and then HSE06, with its answer to a field (139 atoms): 2,114 s on 16 vCPUs (AMD EPYC).", "a core hole of a slab in VASP, in PBEsol and then r²SCAN and then HSE06, 4 runs (139 atoms): 950 to 1,979 s each on 16 vCPUs (AMD EPYC, Intel Xeon)."]}